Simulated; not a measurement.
{"formula": "MgB2", "space_group": "P6/mmm", "property": "the elastic constants, and the bulk, shear and Young's moduli", "method": {"name": "small strains, starting from the crystal as relaxed in RPBE", "program": "our DFT code", "run_in": "RPBE", "as_run": ["Our DFT code strained the relaxed crystal, in RPBE."], "in_general": "The cell is strained slightly along each independent direction, its atoms are relaxed, and the elastic constants are read from the stresses, in the ground state's own method and magnetic order. The moduli are Hill's means for a dense polycrystal at 0 K. They say how a perfect crystal gives at first, and nothing of when it yields or breaks. Our DFT code, VASP or ABINIT gives the forces and stresses, and our own scripts fit the constants to them. Outside our DFT code they also relax the atoms, and they correct VASP's stress for its cutoff."}, "notes": ["Our DFT code strained the relaxed crystal, in RPBE."], "structure": {"cell": {"a": 3.096, "c": 3.557}, "sites": [["Mg", "1a", 0, 0, 0], ["B", "2d", "1/3", "2/3", 0.5]], "relaxed_in": "RPBE", "starting_structure": "a measured one from the Crystallography Open Database"}, "values": {"bulk_modulus_in_GPa": 142, "shear_modulus_in_GPa": 114, "Young's_modulus_in_GPa": 270}, "notes_on_the_results": {"notes": ["Elastic constants in GPa (atoms relaxed under strains of about 2%, x along a and y in the plane of a and b): C₁₁ = 408, C₁₂ = 55.2, C₁₃ = 32.3, C₃₃ = 256, C₄₄ = 67.3.", "A polycrystal, by Hill's mean: bulk modulus 142 GPa, shear modulus 114 GPa, Young's modulus 270 GPa, Poisson's ratio 0.18."]}, "run_times": {"this_calculation": ["Our DFT code, RPBE relaxation in a fixed cell for the elastic constants, 2 runs (3 atoms, 12,096 k-points, 1 step): 3 s each on 4 vCPUs (Intel Xeon).", "Our DFT code, RPBE relaxation in a fixed cell for the elastic constants, 2 runs (3 atoms, 12,096 k-points): 16 s (5 steps) and 67 s (3 steps) on 16 vCPUs (Intel Xeon).", "Together these used 23 vCPU-minutes."]}}